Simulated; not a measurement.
{"formula": "Sr2CuIn", "space_group": "Amm2", "property": "optical response and colour of a metal", "method": {"name": "r²SCAN", "program": "dft", "known_error": "In our tests on 21 metals, its reflectance near 633 nm missed the measured one by 4 percentage points in the median, but by 19 to 28 in copper, TiN and AuAl₂, and in an earlier test by 38 in VN."}, "notes": ["The spectrum is that of independent particles, without local fields or spin–orbit coupling. The free electrons' damping isn't calculated, but taken as 0.1 eV. The transitions between bands are smeared by 0.1 eV, and their lifetimes, which would smooth peaks and dips, are left out.", "A reflectance is a flat surface's at normal incidence, and the colour is that of its mirror reflection in daylight. They and ε are means over polarisations. The film is free-standing and has that mean ε, and the sunlight is AM1.5G. The sphere is far smaller than the wavelength, and a value for a range is a mean over photon energy.", "r²SCAN puts the filled d bands of Cu too high, so any transitions from them begin too low, in a true metal by some tenths of an eV.", "The lowest plasmon is taken as the first energy at which ε₁ rises through zero with an ε₂ under 2, or under 5 if that zero is sharp. The strongest peak of energy loss can lie far higher. Over 8 eV ε₁ often grazes zero, so the plasmon can be many eV wide, and another zero could have counted. Its energy hasn't been tested against measurement."], "structure": {"cell": {"a": 4.616, "b": 4.99, "c": 11.385}, "sites": [["Sr", "2a", 0, 0, 0], ["Sr", "2b", 0.5, 0, 0.2894], ["Cu", "2a", 0, 0, 0.7005], ["In", "2b", 0.5, 0, 0.5925]], "relaxed_in": "r²SCAN", "starting_structure": "a calculated one from the Alexandria database"}, "values": {"unscreened_plasma_energy_of_free_electrons_eV": 3.76, "least_unscreened_plasma_energy_over_polarisations_eV": 2.09, "polarisation_of_plasmon_and_onset": "along a", "lowest_plasmon_eV": 9.73, "interband_onset_eV": null, "reflectance_percent": {"450 nm": 49, "550 nm": 54, "633 nm": 54, "650 nm": 56}, "permittivity_at_633_nm": {"ε1": -5.5, "ε2": 7.0}, "interband_ε2": {"0.5 eV": 41, "0.75 eV": 33, "1 eV": 18, "1.25 eV": 16, "1.5 eV": 18, "2 eV": 6.7, "3 eV": 5.2, "5 eV": 3.3}, "plasmonic_quality_−ε1/ε2_at_633_nm": 0.79, "colour_CIELAB": {"L*": 78, "a*": -3, "b*": 4, "C*": 5}, "sunlight_absorbed_by_an_opaque_piece_percent": 39, "daylight_through_a_10_nm_film_percent": 48, "width_of_hyperbolic_range_eV": 0.0, "absorption_of_a_small_sphere_in_water_um2_per_um3": {"400 to 700 nm": 38, "700 to 1350 nm": 8.1}, "mean_interband_ε2_from_800_to_2500_nm": 23}, "ground_state": {"method": "r²SCAN", "program": "dft", "energy_above_hull_meV_per_atom": 91, "magnetic_order": "none"}, "notes_on_the_results": {"notes": ["The free electrons' plasma energy is 3.76 eV (5.2 along a, 3.4 along b and 2.1 along c). The plasmon is given for light polarised along a, where the crystal conducts best. With the transitions between bands, the lowest plasmon lies at 9.73 eV, where that polarisation's ε₁ rises through zero and ε₂, with the free electrons' part, is 0.45. By axis, the lowest plasmons are: none under 8 eV along a, none under 8 eV (a zero at 1.92 eV is too damped) along b and 5.41 eV (a zero at 0.48 eV is too damped) along c.", "Up to 8 eV, the mean ε₂ of the transitions between bands has a local peak of 3.2 at 6.1 eV. For light polarised along a, the ε₂ of the transitions between bands is already over 1 at 0.3 eV, the lowest energy that is looked at, so no onset is given. A clear window, in which it stays under 1 just above the plasmon, is looked for only where the plasmon lies under 5 eV.", "At 633 nm, by axis, ε is −12 + 5.1i along a, 0.84 + 3.9i along b and −5.2 + 12i along c. Depending on the polarisation, it reflects 82% along a, 23% along b and 56% along c, a contrast of 59 points.", "Between 0.5 and 5 eV, a small sphere of it in water absorbs with its most prominent peak at 3.27 eV, where its cross-section for each volume is 70 μm² per μm³ and ε is −1.7 + 2.6i for the polarisation that absorbs most. By 5 eV that cross-section has risen further, to 96. The sphere's plasmon needs ε₁ near −3.5 and a small ε₂.", "From 2.70 eV to 4.60 eV, ε₁ is negative for one polarisation and positive for another, and that is the widest of several such stretches. But to count as hyperbolic it has to be larger in size than ε₂ in both, and no such range is 0.05 eV wide. Within that stretch it comes nearest at 3.84 eV, where ε is −0.48 + 3.4i along a, 1.3 + 5.0i along b and −2.1 + 5.2i along c."]}, "run_times": {"this_property": ["r²SCAN single point with independent-particle optics (4 atoms, 480 k-points, 240-point k-mesh for the optics, 73 bands, k·p interpolation between the k-points): 54 s on 4 vCPUs (AMD EPYC)."]}}